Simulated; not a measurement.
{"formula": "Pd5Se4", "space_group": "P2_1/c", "property": "electric field gradients and quadrupole couplings", "method": {"name": "r²SCAN", "program": "dft", "known_error": "In our tests on 74 crystals, 83 quadrupole couplings of various elements lay typically 10% from the measured ones, and within 25% four times in five, though small ones can be far off."}, "notes": ["The gradients are for atoms at rest. Vzz is the tensor's principal value of largest size. A site's number counts its element's sites in the structure's order."], "caution": "Some of these results are doubtful; see the notes after them.", "values": {"sites": {"Pd1": {"Vzz_1e21_V_per_m2": null}, "Pd2": {"Vzz_1e21_V_per_m2": null}, "Pd3": {"Vzz_1e21_V_per_m2": null}, "Se1": {"Vzz_1e21_V_per_m2": 5.88, "asymmetry": 0.4, "Vzz_axis": "at 84° to its shortest bond (to Pd)"}, "Se2": {"Vzz_1e21_V_per_m2": 10.2, "asymmetry": 0.74, "Vzz_axis": "at 68° to its shortest bond (to Pd)"}}}, "structure": {"cell": {"a": 6.683, "b": 4.633, "c": 11.202, "beta": 102.48}, "sites": [["Pd", "2a", 0, 0, 0], ["Pd", "4e", 0.2246, 0.1618, 0.676], ["Pd", "4e", 0.3293, 0.6706, 0.0034], ["Se", "4e", 0.0865, 0.1355, 0.3641], ["Se", "4e", 0.4865, 0.5458, 0.3561]], "relaxed_in": "r²SCAN", "starting_structure": "a calculated one from the Open Quantum Materials Database"}, "ground_state": {"method": "r²SCAN", "program": "dft", "energy_above_hull_meV_per_atom": 31, "magnetic_order": "none"}, "notes_on_the_results": {"notes": ["In 10²¹ V/m², Vzz comes out as +2.14 (asymmetry 0.89) at Pd1, −1.3 (asymmetry 0.99) at Pd2 and −0.99 (asymmetry 0.89) at Pd3. That isn't given as a value, since it's what is left of large parts that cancel, on which our codes have disagreed.", "By Löwdin's projections, Se1's p orbital along the axis of Vzz holds 1.43 electrons, and the two across it 1.46 each on average; Se2's p orbital along the axis of Vzz holds 1.37 electrons, and the two across it 1.47 each on average. These counts move charge from anions to cations, so they compare only between sites with like neighbours, and to about 0.03 electron. In our tests an imbalance of under 0.2 electron followed the gradient poorly.", "Where the asymmetry is near 1, Vzz's sign and axis say little."]}, "run_times": {"this_property": ["r²SCAN single point with electric field gradients, 2 runs (18 atoms): 24 s (288 k-points) and 50 s (560 k-points) on 16 vCPUs (AMD EPYC).", "r²SCAN single point (18 atoms, 288 k-points): 42 s on 16 vCPUs (AMD EPYC).", "Together these used 31 vCPU-minutes."]}}